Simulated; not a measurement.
{"formula": "BaMgCdF6", "space_group": "Imma", "property": "electric field gradients and quadrupole couplings", "method": {"name": "r²SCAN", "program": "dft", "known_error": "In our tests on 74 crystals, 83 quadrupole couplings of various elements lay typically 10% from the measured ones, and within 25% four times in five, though small ones can be far off."}, "notes": ["The gradients are for atoms at rest. Vzz is the tensor's principal value of largest size. A coupling is the size of eQVzz/h, for the isotope's tabulated quadrupole moment Q (Stone, IAEA, INDC(NDS)-0833, 2021). A site's number counts its element's sites in the structure's order.", "The remaining notes are on the crystal's structure and ground state.", "The gap of a halide in r²SCAN is typically 25 to 35% too narrow, by our tests."], "values": {"sites": {"Ba": {"Vzz_1e21_V_per_m2": -15.7, "asymmetry": 0.1, "isotope": "137Ba", "quadrupole_coupling_size_MHz": 89.5, "highest_NQR_line_MHz": 44.8}, "Mg": {"Vzz_1e21_V_per_m2": 1.2, "asymmetry": 0.38, "Vzz_axis": "at 43° to its shortest bond (to F)", "isotope": "25Mg", "quadrupole_coupling_size_MHz": 5.78, "highest_NQR_line_MHz": 1.69}, "Cd": {"Vzz_1e21_V_per_m2": -6.01, "asymmetry": 0.45}, "F1": {"Vzz_1e21_V_per_m2": 2.04, "asymmetry": 0.36}, "F2": {"Vzz_1e21_V_per_m2": -4.89, "asymmetry": 0.62}, "F3": {"Vzz_1e21_V_per_m2": 2.44, "asymmetry": 0.63}}}, "structure": {"cell": {"a": 7.053, "b": 7.214, "c": 10.057}, "sites": [["Ba", "4e", 0, 0.25, 0.5849], ["Mg", "4c", 0.25, 0.25, 0.25], ["Cd", "4a", 0, 0, 0], ["F", "4e", 0, 0.25, 0.1651], ["F", "4e", 0, 0.25, 0.8716], ["F", "16j", 0.2024, 0.0584, 0.3833]], "relaxed_in": "r²SCAN", "starting_structure": "a calculated one from the Alexandria database"}, "ground_state": {"method": "r²SCAN", "program": "dft", "energy_above_hull_meV_per_atom": 50, "magnetic_order": "none"}, "run_times": {"this_property": ["r²SCAN single point with electric field gradients (18 atoms, 144 k-points): 28 s on 4 vCPUs (Intel Xeon)."]}}